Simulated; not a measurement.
{"formula": "V2Pd2C", "space_group": "R-3m", "property": "phonon-limited electrical resistivity", "method": {"name": "An attempt at harmonic phonons and their coupling to each spin's electrons by linear response in PBEsol, without spin–orbit coupling", "program": "dft", "known_error": "It leaves out magnons and disorder of the spins, and in our tests it gave 0.24 to 0.79 times the measured resistivities of seven magnets that are ordered at 300 K, and Fe's current a polarisation of 21%, against 77% measured in a film (arXiv:2412.20531)."}, "notes": ["It's in PBEsol since we don't run r²SCAN's linear response on magnets."], "caution": "The crystal's structure or ground state is in some doubt; see the notes after the results.", "values": {"resistivity_300K_microohm_cm": null}, "structure": {"cell": {"a": 2.855, "c": 26.259}, "sites": [["V", "6c", 0, 0, 0.3763], ["Pd", "6c", 0, 0, 0.1226], ["C", "3a", 0, 0, 0]], "relaxed_in": "r²SCAN", "starting_structure": "a calculated one, made by putting other elements into a structure from the Materials Project or the Crystallography Open Database and relaxing it with the learned potential PET-OMat"}, "ground_state": {"method": "r²SCAN", "program": "dft", "energy_above_hull_meV_per_atom": 33, "magnetic_order": "ferromagnetic", "kind_of_order_is_decided_in_this_method": false}, "notes_on_the_results": {"notes": ["No value is given. PBEsol loses its moments, so the response would be of another state than the ground state's. Either state may be the real one.", "The remaining notes are on the crystal's structure and ground state.", "The magnetic order is undecided, since the lowest states are too close to rank with confidence. DFT often gives a metal weak moments that the real one lacks, so this one's may not be real."]}, "run_times": {"this_property": ["PBEsol single point, 3 runs (5 atoms): from 5 s (169 k-points, spin-polarised) to 16 s (1,568 k-points, spin-polarised) on 4 vCPUs (Intel Xeon), summing to 28 s.", "PBEsol relaxation, 2 runs (5 atoms): 9 s (675 k-points, 6 steps) and 13 s (1,568 k-points, 4 steps) on 4 vCPUs (Intel Xeon).", "Together these used 3.3 vCPU-minutes."]}}